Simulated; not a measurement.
{"defect": "a dangling bond on Al, backed by three N", "passivant": "Cl", "place": "0.7 Å into the Al₀.₂₅Ga₀.₇₅N from interface 1, the metal face, (0001), of Al₀.₂₅Ga₀.₇₅N under Si₃N₄", "stack": "Si₃N₄ on the polar faces of Al₀.₂₅Ga₀.₇₅N", "series": ["one dangling bond's passivants (at H159, a dangling bond on Al, backed by three N) in a stack of Si₃N₄ on the polar faces of Al₀.₂₅Ga₀.₇₅N, by the passivant", "Cl on the dangling bonds in a stack of Si₃N₄ on the polar faces of Al₀.₂₅Ga₀.₇₅N", "Cl, at the dangling bond that H159 leaves in a stack of Si₃N₄ on the polar faces of Al₀.₂₅Ga₀.₇₅N, and in stacks of the same bonding, by the channel's share of Al"], "model": "The clean cell has 292 atoms and is 11.5 × 11.5 Å in the plane. It repeats 12 Å of Al₀.₂₅Ga₀.₇₅N and 11 Å of amorphous Si₃N₄, with no vacuum. In the plane the Al₀.₂₅Ga₀.₇₅N has r²SCAN's lattice constant of GaN (a = 3.184 Å). About a quarter of each plane's cations are Al, at random, but its band edges are an ordered alloy's. The film is one small network of about 3.0 g/cm³, which stands in for the glass. 10% of its atoms are H, which its band edges and permittivity leave out. Interface 1 has ten Ga–N and three Al–N bonds to the film. Interface 2 has seven N–Si bonds to the film, with three threefold N atoms left unbonded to it. Both faces' bonding was chosen by counting electrons, to fill every bond and to offset the crystal's polarisation. In r²SCAN the highest filled level, which lies mostly on N in the film, is 0.5 eV over the channel's valence edge. The cell has one twofold N atom, five fourfold N atoms and one fivefold Si atom. The cell has the bonds of a model of Si₃N₄ on the polar faces of GaN. That is one of 48 networks that were annealed by switching bonds under a model of springs, with 21 H atoms on chosen sorts of site. The learned potential PET-MAD relaxed the lowest, and r²SCAN chose among eight for a low energy, a clean gap, a small field in the channel and a usual density. The cell was aged until 47 anneals and pushes with PET-MAD proposed nothing that r²SCAN put 0.01 eV lower. r²SCAN then relaxed its atoms and its period. A real interface has many local structures, and this is only one.", "method": "Plane-wave PAW DFT in our DFT code, with waves that fade out about a cutoff of 510 eV and end at 561, the one k-point (¼, ¼, ¼) and 0.01 eV of Gaussian smearing. The meta-GGA r²SCAN and the screened hybrid HSE06 each relaxed all the atoms, at a fixed lattice. The learned potential PET-MAD, which knows no charge, relaxed 12 starts of the bare defect and 40 with the passivant, and proposed their forms. Rough neutral single points, and then the relaxed states' orbitals, suggested which charges could be stable with the Fermi level between about 0.0 and 5.2 eV on HSE06's scale below. No charge past ±4 was tried, nor past ±2 in a cell that differs from the clean one only by an O atom or an added H. r²SCAN relaxed the likeliest forms, and any that were built by rule, with the charge +1, 0 or −1 when bare and +2, +1 or 0 with the passivant. In each charge that the passivated one held, it also relaxed any new form among the lowest two that another learned potential found from those forms and 32 or more distortions. For the passivated defect that search had two rounds, whose starts and forms are counted together, repeats included. The second had more and other distortions, and handed up to twice as many forms to r²SCAN. HSE06 relaxed the lowest of them, and further starts. Each charge's lowest state was then solved again with a free spin and a search for lower electronic states. A charge counts only if it stays at the defect, and its periodic images are removed by this study's own solution of Komsa and Pasquarello's model for layered dielectrics. The single points are only of the charges that HSE06 holds. So small a cell can't show a shallow level. A layer's band edges are calculated apart, in the same functional on a k-mesh, and lined up by the potential at its inner atoms. They are the bulk material's, and lack a thin layer's confinement, though a monolayer's are those of the lone sheet. A crystal's have r²SCAN's shift from spin–orbit coupling, which nothing else has, and a glass's lie in the tails of its bands. No energy has vibrations or temperature.", "known_errors": "Against 10 measured activation energies of H₂'s reaction with dangling bonds and of the H's loss, with zero-point terms, HSE06 was 0.35 eV off on average (16% of their size). That missed our marks, but beat predicting no change between like cases. The others' mean misses were: HISS 0.36 eV (17%), r²SCAN 0.39 eV (18%). At the Si and Ge of a channel, its barriers counted from H₂ in the gas were on average 0.33 eV too low (21%), and its energies to free an H atom 0.48 eV too high (18%). Some of the measured barriers count from H₂ dissolved in the oxide, which could move that first error by 0.1 eV (6%) either way. Those are all in Si, SiGe, SiC or SiO₂, and no other material's, passivant's or step's energy was checked. r²SCAN's anharmonic X–H stretches were on average 2.6% from 12 measured ones, some of them on free surfaces. That failed our check, as it did no better between like cases than predicting no change. Against 10 measured levels of dangling bonds at Si and SiC under SiO₂, HSE06 was 0.58 eV off on average (28% of the gap). That failed our check, as it did no better between like cases than predicting no change. On Si its +1/0 levels were on average 0.31 eV too low (28%), and its 0/−1 levels 0.13 eV too high (12%). On SiC those of a C adatom over a second-layer C, which may not be the measured centre, were 2.01 eV too high (62%). On the hollow site, which was tried afterwards, its +1/0 level was 0.43 eV too low (13%), and its 0/−1 level 0.92 eV too high (28%). Against 46 measured levels of main-group defects in bulk crystals, placed in the middle of such stacks' channels, HSE06 gave a value for 43, and was 0.13 eV off on average (7% of the gap). That missed our marks, but beat predicting no change between like cases. Against 24 measured levels of transition metals placed likewise, HSE06 was 0.18 eV off on average (13% of the gap). That passed our check. Against 9 measured levels in insulators, which are less surely assigned, HSE06 gave a value for 7, and was 0.54 eV off on average (8% of the insulator's calculated gap), mostly too low. That missed our marks, but beat predicting no change between like cases. Against 36 measured valence offsets at insulators, HSE06 was 0.73 eV off on average (36% of their size), mostly too low. That missed our marks, but beat predicting no change between like cases. HSE06's isotropic hyperfine couplings were a median of 22% from 9 measured ones. That missed our marks, but beat predicting no change between like cases. This stack's HSE06 barrier for holes from Al₀.₂₅Ga₀.₇₅N into amorphous Si₃N₄, at its (0001) face, is 0.83 eV (19% of the latter layer's calculated gap) under one laboratory's measurement. This stack's HSE06 barrier for electrons from Al₀.₂₅Ga₀.₇₅N into amorphous Si₃N₄, at its (0001) face, is 0.70 eV (94%) over one laboratory's measurement. At the nitride's K centre (a dangling bond on Si with three N behind it), HSE06 had the neutral's spin on that Si, as measured, at 6 of 6 sites, and the measured negative U at 2 of 6 sites (with no value at 1). The mean of its two levels was 1.22 eV too low (27% of the gap). This is no independent check. A 4×4 k-mesh moved r²SCAN's formation energies of seven defects by up to 0.03 eV (about 1%) in a stack on Si that is 12 Å wide, and a Si vacancy's by 0.18 eV (about 5%) in one of 11 Å. The search for forms had one round unless the method says two, and it can miss a lower one, above all in a glass. After one round, a harder search put some charge over 0.1 eV lower in r²SCAN in 18 of 70 random defects, by 0.55 eV on average (19% of those formation energies) and up to 1.3. After two, a third round did so in 8 of 50 others, by 0.47 eV on average (23% of those formation energies) and up to 1.0. A state with fewer than two unpaired electrons had our DFT code's light search for lower electronic states, and its standard one lowered none of 180 such states. In 139 defects, VASP's r²SCAN levels on the same structures differed by 0.02 eV on average (0.8% of the first layer's HSE06 gap). In 73 cases drawn at random, a wider search from another seed found a passivated form over 0.1 eV lower in r²SCAN for 21, by up to 3.44 eV (74% of its binding energy). In 69 cases, VASP's r²SCAN binding energy on the same structures differed by 0.03 eV on average (0.5%).", "notes": ["The stack was built round an H atom at this site, so a larger passivant may have less room than one that was there as the insulator grew.", "In each charge the search preferred forms in which the passivant stays as a cap on that atom. One with other bonds can be lower.", "In HSE06 the valence band of amorphous Si₃N₄ reaches into the gap of Al₀.₂₅Ga₀.₇₅N, to 0.74 eV, so a level or a Fermi level under that lies in that band.", "Bare: At a level outside the gap of Al₀.₂₅Ga₀.₇₅N, one of the two charges would in time give its carrier to those bands. It stays at the defect here, since this thin cell's gap is wider or its own atoms hold it.", "With the passivant: Other charges were tried only in r²SCAN, which gave none that HSE06 took up. This cell can't show a shallow level."], "conventions": "Edges, levels and orbitals count from each functional's own valence edge of Al₀.₂₅Ga₀.₇₅N, where that layer comes nearest to the bare defect. A built-in field makes that edge vary with depth, which moves any energy that changes the charge. A binding energy is what it takes to remove the passivant, and a reaction energy is negative where passivation gives energy off. An energy at an edge or at mid-gap has the Fermi level there in Al₀.₂₅Ga₀.₇₅N, and each defect in its lowest held charge. Atoms keep their numbers in the clean stack, added ones follow those, and z runs across the layers. Each near atom is at its periodic image nearest the defect, so a bond may cross the cell's edge. An IAO charge is an atom's charge in our DFT code's intrinsic atomic orbitals.", "band_edges_eV": {"HSE06": {"Al₀.₂₅Ga₀.₇₅N": {"valence": 0.0, "conduction": 3.72}, "amorphous Si₃N₄": {"valence": 0.74, "conduction": 5.18}}, "HISS": {"Al₀.₂₅Ga₀.₇₅N": {"valence": 0.0, "conduction": 4.6}, "amorphous Si₃N₄": {"valence": 0.67, "conduction": 5.94}}, "TASK": {"Al₀.₂₅Ga₀.₇₅N": {"valence": 0.0, "conduction": 3.68}, "amorphous Si₃N₄": {"valence": 0.83, "conduction": 5.34}}, "r²SCAN": {"Al₀.₂₅Ga₀.₇₅N": {"valence": 0.0, "conduction": 2.9}, "amorphous Si₃N₄": {"valence": 0.8, "conduction": 4.35}}, "G₀W₀ from HSE06, in the bulk crystal, on HSE06's scale, with no like correction to the defect's levels": {"known_error": "G₀W₀'s edges aren't shown to be better than the hybrids'. It has no vertex terms or vibrations, its gap of Si is 1.41 eV, or 26% over the 1.12 measured at room temperature, and a start from r²SCAN made seven crystals' gaps 6 to 15% narrower.", "Al₀.₂₅Ga₀.₇₅N": {"valence": -0.83, "conduction": 3.66}}}, "binding_energy_eV": {"against a free Cl atom": {"with both in charge 0": {"HSE06": 3.48, "HISS": 3.71, "r²SCAN": 3.6}, "at the valence edge": {"HSE06": 0.29, "HISS": 0.01, "r²SCAN": 1.07}, "at mid-gap": {"HSE06": 2.15, "HISS": 2.31, "r²SCAN": 2.52}, "at the conduction edge": {"HSE06": 3.48, "HISS": 3.71, "r²SCAN": 3.6}}}, "reaction_energy_at_mid-gap_eV": {"exchanging atoms with Cl₂ molecules": {"HSE06": -0.84, "HISS": -1.11, "r²SCAN": -1.23}, "from HCl, giving off 1/2 H₂": {"HSE06": 0.14, "HISS": -0.09, "r²SCAN": -0.26}}, "effect on the gap of Al₀.₂₅Ga₀.₇₅N": {"bare, it has a deep level in the gap; with the passivant, it is neutral across the gap": ["HSE06", "HISS", "r²SCAN"]}, "lowest_held_charges_as_the_Fermi_level_rises_through_that_gap": {"bare": {"HSE06": ["+1", "0"], "HISS": ["+1", "0"], "TASK": ["+1", "0"], "r²SCAN": ["+1", "0"]}, "passivated": {"HSE06": ["0"], "HISS": ["0"], "r²SCAN": ["0"]}}, "charge_transition_levels_eV": {"bare": {"+1/0": {"HSE06": 3.2, "HISS": 3.7, "TASK": 2.88, "r²SCAN": 2.52}, "0/−1": {"HSE06": 4.01, "HISS": 4.69, "TASK": 3.98, "r²SCAN": 3.41}}, "passivated": "No deep level was found."}, "agreement_of_the_functionals": {"spread_of_the_binding_energy_at_mid-gap": "0.37 eV, or 17% of HSE06's binding energy", "all_give_the_reaction_with_the_elements_one_sign": true, "all_give_one_effect_on_the_gap": true}, "bare_at_mid-gap_in_HSE06": [{"charge": "+1", "net_spin_moment_mu_B": 0, "atoms": [{"atom": "Al136", "bonds_angstrom": {"N129": 1.841, "N121": 1.843, "N122": 1.844}, "bond_angles_degrees": [118.4, 120.6, 121.0], "iao_charge": 1.14, "iao_charge_in_the_clean_stack": 0.92}], "largest_move_of_a_host_atom_angstrom": {"within 5 Å": 0.51, "beyond": 0.07}, "included_correction_for_periodic_images_eV": 0.11}], "passivated_in_HSE06": [{"charge": "0", "net_spin_moment_mu_B": 0, "atoms": [{"atom": "Cl293", "bonds_angstrom": {"Al136": 2.128}, "iao_charge": -0.25}, {"atom": "Al136", "bonds_angstrom": {"N122": 1.884, "N129": 1.888, "N121": 1.89, "Cl293": 2.128}, "bond_angles_degrees": [90.8, 90.9, 114.0, 116.4, 117.4, 121.6], "iao_charge": 1.02, "iao_charge_in_the_clean_stack": 0.92}], "new_bonds_angstrom": {"Al136–Cl293": 2.13}, "largest_move_of_a_host_atom_angstrom": {"within 5 Å": 0.35, "beyond": 0.09}, "included_correction_for_periodic_images_eV": 0.0, "near_atoms_angstrom": {"Al136": [0.1, 0.37, -0.99], "Cl293": [-0.1, -0.37, 0.99], "N129": [-1.71, -0.01, -1.35], "N121": [1.47, -0.89, -1.35], "H186": [0.2, 1.32, 2.08], "N122": [0.57, 2.18, -1.21], "Ga150": [-2.15, -1.75, -0.56], "Ga142": [1.12, -2.65, -0.43], "N155": [-2.76, -1.33, 1.53], "H156": [-2.02, -1.84, 2.07], "N185": [0.3, 2.08, 2.76], "N291": [1.3, -0.55, 3.25], "Al106": [1.49, -0.89, -3.23], "Ga114": [-1.69, -0.09, -3.27], "Si229": [1.08, -2.19, 2.86], "N91": [0.16, 0.38, -3.78], "Ga107": [0.59, 2.22, -3.21], "Si194": [-0.35, -0.52, 3.92], "N242": [-0.62, -2.14, 3.3]}}], "higher_forms_with_the_passivant": {"charge 0": {"HSE06": [{"eV_higher": 0.08, "net_spin_moment_mu_B": 0, "new_bonds_angstrom": {"Al136–Cl293": 2.13, "H156–N242": 1.02}, "broken_bonds_angstrom": {"N155–H156": 2.11}}], "r²SCAN": [{"eV_higher": 0.06, "net_spin_moment_mu_B": 0, "new_bonds_angstrom": {"Al136–Cl293": 2.13, "H156–N242": 1.02}, "broken_bonds_angstrom": {"N155–H156": 2.12}}]}}, "charges_tried_and_not_held_with_the_passivant": {"r²SCAN": {"+2": "a hole lay in the stack's own filled states, wholly or in part", "+1": "a hole lay in the stack's own filled states, wholly or in part"}}, "run_times": ["r²SCAN relaxation in our DFT code, 13 runs (291 to 292 atoms): 58 to 954 s each on 16 vCPUs (AMD EPYC, AMD EPYC 9755, Intel Xeon 6975P-C).", "search of the defect's forms with the learned potential PET-MAD, 3 runs (291 to 292 atoms): 216 to 403 s each on 16 vCPUs (AMD EPYC).", "r²SCAN single point with a search for lower states in our DFT code, 5 runs (291 to 292 atoms): 137 to 522 s each on 16 vCPUs (AMD EPYC).", "r²SCAN rough single points on the proposed forms in our DFT code, 4 runs (291 to 292 atoms): 34 to 139 s each on 16 vCPUs (AMD EPYC, Intel Xeon 6975P-C).", "HSE06 relaxation in our DFT code, 3 runs (292 atoms): 342 to 733 s each on 16 vCPUs (AMD EPYC, AMD EPYC 9755).", "HSE06 single point with a search for lower states in our DFT code, 4 runs (291 to 292 atoms): 34 to 43 s each on one H200.", "HSE06 relaxation in our DFT code, 3 runs (291 atoms): 16 to 29 s each on one H200.", "HISS single point with a search for lower states in our DFT code, 4 runs (291 to 292 atoms): 50 to 84 s each on one H200.", "TASK single point with a search for lower states in our DFT code, 4 runs (291 to 292 atoms): 134 to 381 s each on 16 vCPUs (AMD EPYC).", "relaxations with a learned potential, and not DFT, 2 runs (292 atoms): 7 to 12 s each on one shared H100.", "HSE06 single point with a search for lower states in our DFT code (292 atoms): 699 s on 32 vCPUs (AMD EPYC).", "HISS single point with a search for lower states in our DFT code (292 atoms): 796 s on 32 vCPUs (AMD EPYC)."]}